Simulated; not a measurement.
{"formula": "MgSiO3", "space_group": "R-3", "property": "the elastic constants, and the bulk, shear and Young's moduli", "method": {"name": "small strains, starting from the crystal as relaxed in vdW-DF2", "program": "VASP 6.6.1", "run_in": "vdW-DF2", "as_run": ["VASP strained the relaxed crystal, in vdW-DF2."], "in_general": "The cell is strained slightly along each independent direction, its atoms are relaxed, and the elastic constants are read from the stresses, in the ground state's own method and magnetic order. The moduli are Hill's means for a dense polycrystal at 0 K. They say how a perfect crystal gives at first, and nothing of when it yields or breaks. Our DFT code, VASP or ABINIT gives the forces and stresses, and our own scripts fit the constants to them. Outside our DFT code they also relax the atoms, and they correct VASP's stress for its cutoff."}, "notes": ["VASP strained the relaxed crystal, in vdW-DF2."], "values": {"bulk_modulus_in_GPa": 179, "shear_modulus_in_GPa": 110, "Young's_modulus_in_GPa": 275}, "structure": {"cell": {"a": 4.834, "c": 13.814}, "sites": [["Mg", "6c", 0, 0, 0.1395], ["Si", "6c", 0, 0, 0.3437], ["O", "18f", 0.0114, 0.3801, 0.9263]], "relaxed_in": "vdW-DF2", "starting_structure": "a calculated one from the Materials Project"}, "notes_on_the_results": {"notes": ["Elastic constants in GPa (atoms relaxed under strains of about 1%, x along a and y in the plane of a and b): C₁₁ = 396, C₁₂ = 130, C₁₃ = 62.3, C₃₃ = 328, C₄₄ = 84.7, C₁₄ = 18.6, C₁₅ = 24.3.", "A polycrystal, by Hill's mean: bulk modulus 179 GPa, shear modulus 110 GPa, Young's modulus 275 GPa, Poisson's ratio 0.24."]}, "run_times": {"this_calculation": ["The learned potential PET-OMat, finite-difference Hessian to precondition DFT's relaxation, 4 runs (10 atoms): 10 to 12 s each on 4 vCPUs (Intel Xeon), summing to 43 s.", "VASP, vdW-DF2 relaxation in a fixed cell for the elastic constants, 4 runs (10 atoms, 6×6×6 k-mesh, 3 steps): 3.3 to 4.7 min each on 16 vCPUs, summing to 16 min.", "Together these used 4.2 vCPU-hours."]}}